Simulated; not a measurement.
{"material": "amorphous SiO₂/largely crystalline HfO₂ with an oxide layer of 50% Sc and 50% V", "family": "dipole layers between amorphous silica and largely crystalline hafnia", "design": {"dopant": "Sc", "codopant": "V", "share": 50}, "added_cations_1e14_per_cm2": {"Sc": 3.63, "V": 3.63}, "method": "Learned potentials made this structure. NEP89 quenched the two films, and PET-MAD relaxed them, and then, with every mass set to 25 u, melted the middle of the stack at 5000 K, held it at 3200 K for 4.5 ps, cooled it to 1400 K in 9 ps and then to 100 K, and relaxed it. r²SCAN at 500 eV (PAW, Γ point, dipole correction) then relaxed it for up to 12 steps, towards 0.12 eV/Å. Atoms tagged 0 stayed where the potentials put them, and those tagged 2 moved as one body. The undoped stacks' and crystalline oxides' values were calculated beforehand in the DFT code, with the same PAW files. A threshold shift is the vacuum step of a blank, which is the same stack with a layer of HfO₂, less this stack's.", "check_against_measurements": "This method missed its check: for six elements, differences between mean shifts were 0.32 V off, where 0.25 was allowed and predicting no change gives 0.44. That supports a large change's direction, and not its size. The other quantities are unchecked. Measured with Sc alone, in other stacks: −0.05 V for a whole film of its oxide, with fixed charge taken out (Adachi et al., ECS Transactions 11(4), 157, 2007). No measured shift was compared for V.", "limits": "There is no silicon channel, gate metal or fixed charge, and the layer was put at the interface by hand. The potentials have no explicit long-range electrostatics. PET-MAD's energies favour large dipoles more than r²SCAN's do, so it probably exaggerates differences between layers. The slab's free faces can set its gap. The melt's height is fixed by an assumed volume for each oxide, which the added thickness mostly repeats.", "note": "This is one small glass. Its step scatters from glass to glass by 0.6 to 1.2 V, depending on the layer, so only the mean of many is a prediction. A state's shares are as the DFT code divides it among the atoms, and another division would give other shares.", "zero_of_the_shifts": "The blank only adds HfO₂ to HfO₂, which should shift nothing, yet its vacuum step lies 0.26 ± 0.05 V from that of the stack with no layer, for an unknown cause. So the zero of these shifts is unsure by about that much, and those from the blank were mostly more negative than the measured ones. This layer's mean shift is negative from the blank and positive from the stack with no layer, so the calculation doesn't show which way it moves a threshold.", "threshold_shift_of_all_cells_V": {"mean": -0.174, "standard_error": 0.071, "cells": 126, "mean_from_the_stack_with_no_layer": 0.092}, "r2SCAN": {"vacuum_step_hafnia_less_silica_eV": -1.938, "slab_gap_eV": 2.061, "highest_filled_state_shares": {"Si": 0.01, "O": 0.94, "Hf": 0.03, "Sc": 0.01, "V": 0.02}, "lowest_empty_state_shares": {"Si": 0.0, "O": 0.26, "Hf": 0.04, "Sc": 0.0, "V": 0.71}, "threshold_shift_V": -0.464, "largest_force_left_eV_per_angstrom": 0.566, "dopants": {"Sc": {"effective_coordination_number": 4.74, "oxygen_bond_angstrom": 2.076, "share_of_its_oxygens_on_Si": 0.47, "share_of_its_oxygens_on_Hf": 0.53}, "V": {"effective_coordination_number": 4.18, "oxygen_bond_angstrom": 1.78, "share_of_its_oxygens_on_Si": 0.06, "share_of_its_oxygens_on_Hf": 0.78}}, "Si_O_Si_bridges": 43, "oxygens_on_one_Si": 10, "O_O_bonds": 0}, "structure_from_the_learned_potentials": {"cell_angstrom": [10.5, 10.5, 29.0], "elements": "Si O O O O O Si Si Si O O Si O O O O Si O Si O O Si Si O O O Si O O Si O O Si Si O Si O Si O O Si Si Si O O O O O Si O O O O O O O O O Si O O O Si O Si O Si O O O Si O Hf Hf Hf O O O O O O O O O O O O Hf Hf Hf O O Hf Hf Hf O Hf Hf O Hf Hf O O O O O Hf O O O Hf Hf O Hf O O O Hf O Hf O O O O O O O O Hf O O O O O O Hf Hf Hf O Hf O O O O Sc Sc O O V O O Sc O V O Sc O O O O O O O V O V O O", "tags": "111000101110100101011000000101000111100011001001010100101011011010010101222211222112211111121122212121211122111121112212211112222212212122211122111111111111111111111111", "positions_angstrom": [[10.418, 5.756, 12.313], [8.76, 5.284, 9.79], [0.57, 2.75, 15.05], [1.648, 9.165, 5.532], [3.771, 7.743, 5.154], [7.476, 1.032, 5.794], [10.462, 2.953, 13.51], [8.667, 5.42, 8.208], [7.661, 5.102, 10.997], [0.498, 1.874, 12.447], [6.812, 3.73, 10.661], [5.131, 8.196, 5.941], [7.916, 1.923, 18.156], [7.151, 5.95, 8.088], [3.136, 3.356, 7.097], [4.672, 10.454, 12.413], [9.757, 3.975, 6.185], [6.396, 6.09, 11.362], [4.71, 3.02, 7.069], [4.511, 2.262, 11.091], [2.062, 4.446, 9.216], [0.182, 9.459, 6.148], [2.316, 7.725, 5.85], [6.136, 0.165, 7.817], [9.752, 8.157, 5.81], [8.655, 4.036, 7.374], [6.038, 0.501, 6.257], [8.824, 2.8, 13.382], [9.465, 2.635, 5.38], [2.455, 5.629, 10.322], [4.958, 1.707, 6.131], [1.26, 6.576, 5.431], [10.224, 6.617, 5.995], [0.765, 0.519, 11.594], [2.957, 0.85, 14.666], [5.79, 2.588, 10.1], [2.832, 6.492, 16.552], [5.891, 5.716, 7.099], [1.317, 1.88, 8.398], [0.708, 3.971, 6.902], [5.993, 10.396, 9.418], [4.916, 5.898, 12.168], [0.189, 0.71, 8.557], [9.818, 6.382, 7.567], [6.098, 2.022, 14.006], [0.458, 9.828, 7.723], [9.933, 0.17, 5.432], [6.689, 1.242, 10.059], [9.016, 1.282, 6.148], [3.692, 5.193, 11.315], [6.062, 6.858, 5.925], [0.005, 0.491, 10.142], [9.345, 1.273, 7.769], [4.539, 5.926, 7.99], [2.349, 0.566, 11.308], [2.402, 7.455, 7.46], [6.513, 9.142, 10.276], [9.585, 5.311, 5.257], [10.42, 8.706, 13.639], [3.12, 7.05, 9.74], [4.741, 8.423, 7.511], [0.601, 6.856, 18.299], [7.619, 2.422, 14.408], [5.104, 2.772, 8.613], [3.931, 0.724, 11.159], [5.697, 9.625, 5.434], [1.774, 3.389, 7.968], [1.032, 5.896, 11.103], [5.662, 4.224, 6.499], [0.425, 4.463, 13.166], [3.788, 7.325, 8.267], [4.375, 10.497, 9.771], [4.411, 4.401, 23.406], [7.912, 9.653, 23.425], [6.161, 1.736, 22.31], [7.911, 0.621, 22.032], [4.208, 10.435, 18.543], [0.852, 0.908, 19.106], [6.163, 8.359, 23.794], [4.412, 3.148, 21.822], [7.915, 8.402, 21.839], [6.342, 9.402, 14.148], [2.836, 1.898, 20.027], [6.159, 5.548, 23.839], [6.158, 0.302, 23.846], [8.348, 1.416, 15.451], [6.204, 1.977, 20.194], [2.44, 5.768, 18.413], [4.568, 8.697, 19.746], [4.904, 0.342, 14.517], [2.32, 1.409, 17.078], [4.411, 0.62, 22.024], [2.079, 10.062, 15.912], [0.836, 2.988, 19.539], [4.411, 9.655, 23.422], [0.911, 0.622, 22.025], [0.911, 4.402, 23.412], [7.999, 8.643, 19.608], [4.414, 8.4, 21.838], [4.44, 3.46, 19.674], [7.91, 4.4, 23.41], [4.349, 5.179, 18.487], [2.661, 0.305, 23.842], [5.935, 0.382, 16.294], [6.188, 4.556, 20.03], [9.943, 4.648, 19.448], [2.663, 6.991, 22.319], [9.658, 3.109, 23.785], [5.782, 5.845, 16.31], [9.541, 2.149, 20.261], [6.232, 5.933, 18.47], [0.865, 8.405, 19.69], [9.664, 8.361, 23.795], [7.792, 3.236, 19.776], [4.992, 7.772, 17.961], [7.959, 9.967, 17.838], [7.912, 5.876, 22.026], [9.66, 1.739, 22.314], [3.871, 9.187, 15.589], [9.663, 6.992, 22.32], [2.663, 5.549, 23.84], [9.634, 7.349, 20.24], [2.416, 4.332, 19.858], [9.751, 9.742, 19.494], [2.703, 7.236, 19.944], [2.662, 3.109, 23.777], [0.907, 3.149, 21.828], [9.662, 0.304, 23.846], [2.661, 1.738, 22.308], [7.911, 3.149, 21.825], [6.274, 9.791, 19.774], [9.661, 5.549, 23.84], [0.913, 5.874, 22.026], [2.606, 9.724, 20.342], [0.912, 8.399, 21.838], [4.436, 7.352, 16.116], [0.911, 9.656, 23.421], [6.162, 6.991, 22.318], [6.16, 3.107, 23.779], [6.114, 0.824, 18.24], [6.162, 7.268, 20.134], [8.807, 5.383, 12.135], [4.413, 5.874, 22.021], [2.661, 8.361, 23.792], [8.757, 3.334, 16.768], [5.928, 8.819, 12.196], [1.863, 9.376, 17.984], [9.759, 5.251, 16.808], [2.014, 2.867, 16.198], [1.668, 3.981, 17.498], [4.626, 7.43, 12.587], [5.376, 4.183, 15.182], [10.434, 7.165, 13.096], [2.534, 0.318, 19.035], [7.376, 3.768, 15.322], [7.825, 9.977, 15.602], [7.778, 4.553, 18.132], [0.257, 9.718, 12.389], [8.075, 7.087, 18.226], [10.293, 0.019, 16.841], [9.039, 9.079, 14.362], [10.226, 2.412, 17.777], [5.032, 2.536, 18.029], [9.612, 0.663, 18.167], [3.403, 3.487, 15.548], [9.536, 5.908, 18.297], [5.141, 5.027, 13.512], [1.107, 8.904, 14.726]]}, "structure_after_r2SCAN": {"cell_angstrom": [10.5, 10.5, 29.0], "elements": "Si O O O O O Si Si Si O O Si O O O O Si O Si O O Si Si O O O Si O O Si O O Si Si O Si O Si O O Si Si Si O O O O O Si O O O O O O O O O Si O O O Si O Si O Si O O O Si O Hf Hf Hf O O O O O O O O O O O O Hf Hf Hf O O Hf Hf Hf O Hf Hf O Hf Hf O O O O O Hf O O O Hf Hf O Hf O O O Hf O Hf O O O O O O O O Hf O O O O O O Hf Hf Hf O Hf O O O O Sc Sc O O V O O Sc O V O Sc O O O O O O O V O V O O", "tags": "111000101110100101011000000101000111100011001001010100101011011010010101222211222112211111121122212121211122111121112212211112222212212122211122111111111111111111111111", "positions_angstrom": [[10.409, 5.603, 12.054], [8.666, 5.17, 9.788], [0.344, 2.925, 14.658], [1.648, 9.165, 5.532], [3.771, 7.743, 5.154], [7.476, 1.032, 5.794], [10.392, 2.766, 13.064], [8.667, 5.42, 8.208], [7.56, 5.04, 11.004], [0.478, 1.386, 12.516], [6.652, 3.689, 10.709], [5.131, 8.196, 5.941], [8.195, 2.002, 17.458], [7.151, 5.95, 8.088], [3.136, 3.356, 7.097], [4.647, 9.995, 12.081], [9.757, 3.975, 6.185], [6.271, 6.064, 11.421], [4.71, 3.02, 7.069], [4.372, 2.013, 11.016], [2.095, 4.435, 9.204], [0.182, 9.459, 6.148], [2.316, 7.725, 5.85], [6.136, 0.165, 7.817], [9.752, 8.157, 5.81], [8.655, 4.036, 7.374], [6.038, 0.501, 6.257], [8.778, 2.776, 12.816], [9.465, 2.635, 5.38], [2.428, 5.65, 10.274], [4.958, 1.707, 6.131], [1.26, 6.576, 5.431], [10.224, 6.617, 5.995], [0.715, 0.162, 11.482], [3.154, 0.801, 14.124], [5.696, 2.477, 10.117], [3.171, 6.39, 15.832], [5.891, 5.716, 7.099], [1.317, 1.88, 8.398], [0.708, 3.971, 6.902], [5.98, 10.295, 9.367], [4.847, 5.581, 12.301], [0.189, 0.71, 8.557], [9.818, 6.382, 7.567], [6.242, 1.634, 13.3], [0.458, 9.828, 7.723], [9.933, 0.17, 5.432], [6.607, 1.135, 10.094], [9.016, 1.282, 6.148], [3.564, 5.186, 11.376], [6.062, 6.858, 5.925], [-0.1, 0.432, 10.1], [9.345, 1.273, 7.769], [4.539, 5.926, 7.99], [2.286, 0.213, 11.137], [2.402, 7.455, 7.46], [6.51, 8.988, 10.146], [9.585, 5.311, 5.257], [10.538, 8.356, 13.439], [3.178, 7.056, 9.759], [4.741, 8.423, 7.511], [0.87, 6.887, 17.675], [7.657, 2.144, 13.841], [5.104, 2.772, 8.613], [3.856, 0.446, 10.98], [5.697, 9.625, 5.434], [1.774, 3.389, 7.968], [0.939, 6.02, 10.84], [5.662, 4.224, 6.499], [0.462, 4.113, 12.396], [3.788, 7.325, 8.267], [4.337, 10.335, 9.563], [4.655, 4.47, 22.709], [8.155, 9.723, 22.727], [6.404, 1.806, 21.612], [8.155, 0.691, 21.335], [4.422, 10.542, 17.884], [1.092, 1.022, 18.554], [6.406, 8.428, 23.096], [4.656, 3.217, 21.124], [8.158, 8.472, 21.142], [6.406, 9.019, 13.806], [3.12, 2.003, 19.342], [6.402, 5.617, 23.142], [6.401, 0.372, 23.148], [8.556, 1.094, 14.678], [6.414, 2.09, 19.457], [2.743, 5.884, 17.742], [4.802, 8.735, 18.993], [5.024, 0.164, 14.026], [2.431, 1.484, 16.496], [4.655, 0.69, 21.327], [2.239, 10.086, 15.403], [1.092, 3.138, 18.909], [4.654, 9.724, 22.724], [1.154, 0.691, 21.328], [1.154, 4.472, 22.715], [8.212, 8.71, 18.971], [4.657, 8.47, 21.141], [4.719, 3.544, 18.984], [8.153, 4.47, 22.713], [4.616, 5.194, 17.804], [2.904, 0.374, 23.145], [6.142, 0.339, 15.74], [6.455, 4.643, 19.345], [10.088, 4.704, 18.852], [2.906, 7.06, 21.622], [9.901, 3.178, 23.088], [6.038, 5.79, 15.726], [9.75, 2.17, 19.553], [6.476, 6.036, 17.769], [1.093, 8.47, 19.026], [9.908, 8.43, 23.098], [8.082, 3.366, 19.062], [5.246, 7.783, 17.24], [8.166, 10.056, 17.296], [8.155, 5.946, 21.329], [9.904, 1.809, 21.616], [3.995, 9.173, 15.216], [9.906, 7.061, 21.623], [2.906, 5.619, 23.142], [9.853, 7.399, 19.544], [2.714, 4.458, 19.254], [9.982, 9.823, 18.905], [2.971, 7.339, 19.275], [2.906, 3.178, 23.08], [1.15, 3.218, 21.13], [9.906, 0.373, 23.149], [2.905, 1.807, 21.611], [8.154, 3.218, 21.127], [6.476, 9.87, 19.136], [9.904, 5.618, 23.142], [1.156, 5.943, 21.328], [2.866, 9.827, 19.733], [1.155, 8.469, 21.141], [4.705, 7.29, 15.186], [1.154, 9.725, 22.723], [6.405, 7.061, 21.621], [6.403, 3.176, 23.082], [6.378, 0.887, 17.616], [6.422, 7.357, 19.454], [8.737, 5.437, 12.096], [4.656, 5.943, 21.324], [2.905, 8.431, 23.095], [9.07, 3.42, 16.042], [5.96, 8.369, 11.971], [2.05, 9.442, 17.428], [10.009, 5.364, 16.151], [1.901, 2.936, 15.753], [1.81, 4.119, 17.044], [4.64, 7.022, 13.055], [5.418, 3.919, 15.24], [10.672, 6.764, 13.13], [2.768, 0.419, 18.451], [7.36, 3.358, 14.923], [7.941, 9.78, 15.148], [8.054, 4.656, 17.428], [0.19, 9.25, 12.059], [8.336, 7.183, 17.534], [10.506, 0.143, 16.311], [9.164, 8.636, 14.189], [10.504, 2.532, 17.151], [5.337, 2.716, 17.181], [9.832, 0.774, 17.638], [3.23, 3.488, 14.998], [9.761, 5.992, 17.645], [5.204, 4.477, 13.353], [1.283, 8.805, 14.358]]}, "run_times": ["melt and quench of 2 cells with the learned potential PET-MAD, 64 runs (168 atoms): 1,994 to 5,073 s each on 4 vCPUs (AMD EPYC, Intel Xeon).", "r²SCAN relaxation, 128 runs (168 atoms): 128 to 999 s each on 16 vCPUs (AMD EPYC, Intel Xeon).", "HSE06 single point, 4 runs (168 atoms): 721 to 1,553 s each on 16 vCPUs (AMD EPYC, Intel Xeon)."]}